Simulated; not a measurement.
{"formula": "TmP", "space_group": "Fm-3m", "property": "orbital make-up of the electronic states", "method": {"name": "r²SCAN, with Löwdin's projections of the states", "program": "our DFT code", "known_error": "In our tests on 61 crystals, our DFT code and VASP agreed within 0.05 eV on a centre and 1 point on a share nine times in ten, but another choice of orbitals often changes a share by 10 to 60% of itself, and typically moves a centre by 0.1 eV, or by 0.3 for an early metal's d and 0.7 for a metal's p."}, "notes": ["Our DFT code projects the states on free atoms' orbitals, made orthogonal by Löwdin's method, and our own script averages over energy, so counts and shares are approximate.", "A shell's centre is the mean energy of the middle 80% of its filled states, over all its element's atoms, and its marks are the means around their 10% and 90% points. Its count includes its share of the bonds, so a formally empty shell has one too.", "Energies are from the Fermi level, and states are counted down to −17 eV. A shell may have gaps between its marks, so its centre is a mean and needn't be a level. Weight in a distant band can pull a mark far out, and the centre too.", "Densities of states are of both spins, and are converged to about 5%, except beside narrow peaks and in dips. Those at the Fermi level are averaged over about 0.1 eV, so beside a steep edge they take in its tail.", "The rest of the states lies in shells that aren't named, such as most elements' outer s, or in no orbital, as between the atoms. Most metals' empty p shells aren't projected on, so their neighbours' counts and shares take in part of that weight.", "The d shell of Tm is wide enough to take in part of the neighbours' states, so its weight in the filled states and at the Fermi level can be too high.", "The remaining notes are on the crystal's structure and ground state.", "Tm is calculated as trivalent, with its 4f electrons held in the core, so their moment and levels are left out. Its PAW file is pslibrary's, regenerated with an added f projector that was set by agreement with VASP."], "structure": {"cell": {"a": 5.576}, "sites": [["Tm", "4a", 0, 0, 0], ["P", "4b", 0.5, 0.5, 0.5]], "relaxed_in": "r²SCAN", "starting_structure": "a calculated one from the Materials Project"}, "values": {"filled_shells": {"Tm 5d": {"electrons_per_atom": 2.0, "centre_eV": null, "lower_mark_eV": null, "upper_mark_eV": -1.3}, "P 3p": {"electrons_per_atom": 4.0, "centre_eV": -2.35, "lower_mark_eV": -3.9, "upper_mark_eV": -1.2}}, "states_at_the_fermi_level_per_eV_per_atom": 0.078, "mean_states_per_eV_per_atom_in_ranges_from_the_fermi_level": {"−1.5 to 0 eV": 0.32, "−0.3 to 0 eV": 0.075, "0 to 0.3 eV": 0.075, "0 to 1.5 eV": 0.14}, "shares_at_the_fermi_level_percent": {"P 3p": 49, "Tm 5d": 49, "the rest": 3}, "states_at_the_fermi_level_per_eV_per_atom_of_its_element": {"Tm 5d": 0.076, "P 3p": 0.076}}, "ground_state": {"method": "r²SCAN", "program": "our DFT code", "energy_above_hull_meV_per_atom": 0, "magnetic_order_without_4f_moments": "none"}, "notes_on_the_results": {"notes": ["Part of Tm 5d lies far down, among the s bands, which pull its lower mark down to −9.6 eV, and can pull its centre too, which comes out at −3.16 eV, so neither is given as a value.", "Within 1.5 eV of the Fermi level the density of states, per eV and atom and averaged over about 0.1 eV, is highest (0.83) at the lower end of that range. Within 1.5 eV of the Fermi level it is lowest (0.074) at −0.05 eV."]}, "run_times": {"this_property": ["Our DFT code, r²SCAN single point with density of states (2 atoms, 11×11×11 k-mesh, 20×20×20 k-mesh for the density of states): 3 s on 4 vCPUs (AMD EPYC)."]}}